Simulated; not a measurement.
{"formula": "KMo3Se3", "space_group": "P6_3/m", "property": "electric field gradients and quadrupole couplings", "method": {"name": "r²SCAN", "program": "dft", "known_error": "These runs use's own PAW data, which differ from the ground state's."}, "notes": ["The gradients are for atoms at rest. Vzz is the tensor's principal value of largest size. A coupling is the size of eQVzz/h, for the isotope's tabulated quadrupole moment Q (Stone, IAEA, INDC(NDS)-0833, 2021)."], "caution": "Some of these results are doubtful; see the notes after them.", "values": {"sites": {"K": {"Vzz_1e21_V_per_m2": 0.62, "asymmetry": 0.0, "Vzz_axis": "along c", "isotope": "39K", "quadrupole_coupling_size_MHz": 0.902, "highest_NQR_line_MHz": 0.451}, "Mo": {"Vzz_1e21_V_per_m2": -6.51, "asymmetry": 0.77, "isotope": "95Mo", "quadrupole_coupling_size_MHz": 3.46, "highest_NQR_line_MHz": 0.952}, "Se": {"Vzz_1e21_V_per_m2": -9.27, "asymmetry": 0.61}}}, "structure": {"cell": {"a": 9.186, "c": 4.49}, "sites": [["K", "2c", "1/3", "2/3", 0.25], ["Mo", "6h", 0.0313, 0.1789, 0.25], ["Se", "6h", 0.3581, 0.2948, 0.25]], "relaxed_in": "r²SCAN", "starting_structure": "a calculated one from the Materials Project"}, "ground_state": {"method": "r²SCAN", "program": "dft", "energy_above_hull_meV_per_atom": 0, "magnetic_order": "none"}, "notes_on_the_results": {"notes": ["At Mo and Se, a coarser mesh of k-points may change the gradient by up to a quarter, or by 0.04 × 10²¹ V/m² where it is small.", "The remaining notes are on the crystal's structure and ground state.", "The ground state's bands, in r²SCAN, touch or overlap only slightly, and that functional can close a real gap."]}, "run_times": {"this_property": ["r²SCAN single point with electric field gradients (14 atoms, 686 k-points): 1.7 min on 4 vCPUs (Intel Xeon).", "r²SCAN single point with electric field gradients on a coarser k-mesh as a check (14 atoms, 396 k-points): 55 s on 4 vCPUs (Intel Xeon).", "Together these used 10 vCPU-minutes."]}}